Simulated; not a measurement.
{"formula": "Bi2SnSe4", "space_group": "Cmcm", "property": "orbital make-up of the electronic states", "method": {"name": "r²SCAN+rVV10, with Löwdin's projections of the states", "program": "our DFT code", "known_error": "In our tests on 61 crystals, our DFT code and VASP agreed within 0.05 eV on a centre and 1 point on a share nine times in ten, but another choice of orbitals often changes a share by 10 to 60% of itself, and typically moves a centre by 0.1 eV, or by 0.3 for an early metal's d and 0.7 for a metal's p."}, "notes": ["Our DFT code projects the states on free atoms' orbitals, made orthogonal by Löwdin's method, and our own script averages over energy, so counts and shares are approximate.", "A shell's centre is the mean energy of the middle 80% of its filled states, over all its element's atoms, and its marks are the means around their 10% and 90% points. Its count includes its share of the bonds, so a formally empty shell has one too.", "Energies are from the valence-band top, and states are counted down to −17 eV. A shell may have gaps between its marks, so its centre is a mean and needn't be a level. Weight in a distant band can pull a mark far out, and the centre too.", "The shares of the highest filled and the lowest empty state are means over any states that are degenerate with them. Those within 0.3 eV can differ, since a flatter band nearby can outweigh that state.", "The rest of the states lies in shells that aren't named, such as most elements' outer s, or in no orbital, as between the atoms.", "These states are calculated without spin–orbit coupling, which would split Bi 6p, Se 4p and Sn 5p, and could mix or swap the make-up of the band edges.", "The remaining notes are on the crystal's structure and ground state.", "The ground state's two gaps alone don't show whether spin–orbit coupling has inverted the bands.", "Without spin–orbit coupling, the gap in r²SCAN+rVV10 of a compound of Pb, Bi or Po can be far wider than the real one, as it is in PbTe and Bi₂Te₃.", "With spin–orbit coupling a gap in r²SCAN+rVV10 is usually too narrow, unless the bands are inverted, so it needn't be nearer the real one than the gap without."], "values": {"filled_shells": {"Bi 6s": {"electrons_per_atom": 2.0, "centre_eV": -10.36, "lower_mark_eV": -13.7, "upper_mark_eV": -3.7}, "Bi 6p": {"electrons_per_atom": 2.3, "centre_eV": null, "lower_mark_eV": null, "upper_mark_eV": -1.8}, "Sn 5s": {"electrons_per_atom": 1.9, "centre_eV": -5.59, "lower_mark_eV": -8.1, "upper_mark_eV": -0.6}, "Sn 5p": {"electrons_per_atom": 1.7, "centre_eV": null, "lower_mark_eV": null, "upper_mark_eV": -1.2}, "Se 4p": {"electrons_per_atom": 4.6, "centre_eV": -2.32, "lower_mark_eV": -5.2, "upper_mark_eV": -0.6}}, "shares_within_0.3_eV_of_the_valence_band_top_percent": {"Se 4p": 73, "Sn 5s": 14, "Bi 6s": 6, "Bi 6p": 3, "Sn 5p": 3, "the rest": 2}, "shares_within_0.3_eV_of_the_conduction_band_bottom_percent": {"Bi 6p": 62, "Sn 5p": 10, "Se 4p": 9, "the rest": 18}, "shares_of_the_highest_filled_state_percent": {"Se 4p": 70, "Sn 5s": 20, "Sn 5p": 4, "Bi 6s": 2, "Bi 6p": 1, "the rest": 2}, "shares_of_the_lowest_empty_state_percent": {"Bi 6p": 68, "Sn 5p": 8, "Se 4p": 4, "the rest": 20}}, "structure": {"cell": {"a": 4.135, "b": 13.682, "c": 14.157}, "sites": [["Bi", "8f", 0, 0.3599, 0.0637], ["Sn", "4c", 0, 0.0939, 0.25], ["Se", "4a", 0, 0, 0], ["Se", "4c", 0, 0.457, 0.25], ["Se", "8f", 0, 0.2753, 0.6223]], "relaxed_in": "r²SCAN+rVV10", "starting_structure": "a calculated one from the Alexandria database"}, "ground_state": {"method": "r²SCAN+rVV10", "program": "our DFT code", "energy_above_hull_meV_per_atom": 41, "magnetic_order": "none"}, "notes_on_the_results": {"notes": ["Part of Bi 6p lies far down, among the s bands, which pull its lower mark down to −11.3 eV, and can pull its centre too, which comes out at −4.09 eV, so neither is given as a value.", "Part of Sn 5p lies far down, among the s bands, which pull its lower mark down to −11.9 eV, and can pull its centre too, which comes out at −3.58 eV, so neither is given as a value.", "The remaining notes are on the crystal's structure and ground state.", "Another structure of this formula, one built by analogy with a form of PbBi₂Se₄, in space group R-3m, lies 30 meV per atom below the crystal."]}, "run_times": {"this_property": ["Our DFT code, r²SCAN+rVV10 single point with density of states (14 atoms, 192 k-points, 784-point k-mesh for the density of states): 67 s on 16 vCPUs (AMD EPYC)."]}}